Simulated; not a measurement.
{"formula": "NiCr2O4", "space_group": "Fd-3m", "property": "formation and cohesive energy", "units": {"formation energy": "eV per atom", "cohesive energy": "eV per atom"}, "notes": ["The measured volume is a single paper's, mostly at room temperature, and other papers' can differ from it by 1 or 2%.", "These energies are for 0 K, without zero-point motion, and without spin–orbit coupling unless their method names it.", "The starting structure is a measured one from the Crystallography Open Database, with 14 atoms in the primitive cell.", "The ground states with a U are in r²SCAN+U (U = 2.4 eV on Ni and 1 eV on Cr) and PBE+U (U = 6.2 eV on Ni and 2.8 eV on Cr).", "Each ground state has the lowest of a few collinear magnetic orders, which needn't be the real crystal's.", "A method without structure_from relaxed the crystal itself. Its time sums all of its runs on this crystal, with any search of magnetic orders. A method with structure_from starts from that ground state, whose runs its time leaves out, and so does one with relaxed_again_from, which then relaxes the crystal by its own method. Runs on elements and free atoms, which many crystals share, are mostly left out too. Machines differ, so like runs' times can differ severalfold. K-points are counted before symmetry."], "notes_on_several_methods": [{"methods": ["LDA", "BLYP", "PBE", "PBEsol", "revPBE", "RPBE", "BEEF-vdW", "optB86b-vdW", "optB88-vdW", "PBE+D3", "rev-vdW-DF2", "revPBE+D3", "rVV10", "vdW-DF-cx", "vdW-DF2", "vdW-DF3-opt2"], "note": "The ground state's runs didn't search the filling of the open d or f shell, so a state of lower energy, perhaps with a gap, may have been missed."}, {"methods": ["B3LYP", "HSE06", "HSE06+D3", "HSEsol", "PBE0", "r²SCAN0", "r²SCANh"], "note": "Elemental Ni's magnetic order and energy are in doubt, since its d orbitals have several states. In our tests in HSE06, a ferromagnet of lower symmetry lay 0.05 eV per atom below the cubic one that was compared."}], "caution": "Some of these results are doubtful; see the notes after them.", "calculated": {"the local density approximation": [{"method": "LDA", "program": "our DFT code", "notes": ["Its PAW files were made for PBE, and in tests two programs' LDA formation energies typically differed by 0.01 eV per atom, and by 0.02 in oxides."], "values": {"formation energy": -1.794}, "volume_above_measured_percent": -8.3, "magnetic_order": "ferrimagnetic", "vCPU_hours": 1.1, "longest_run": "Our DFT code, LDA single point (14 atoms, 5×5×5 k-mesh, spin-polarised, light settings): 1.9 min on 4 vCPUs (Intel Xeon)"}], "GGAs": [{"method": "BLYP", "program": "our DFT code", "values": {"formation energy": -1.748}, "volume_above_measured_percent": 4.4, "magnetic_order": "ferrimagnetic, undecided", "vCPU_hours": 1.1, "longest_run": "Our DFT code, BLYP single point (28 atoms, 64 k-points, spin-polarised, light settings): 36 s on 4 vCPUs (Intel Xeon)"}, {"method": "PBE", "program": "our DFT code", "values": {"formation energy": -1.592}, "volume_above_measured_percent": 0.9, "magnetic_order": "ferrimagnetic, undecided", "vCPU_hours": 3.5, "longest_run": "Our DFT code, PBE relaxation (28 atoms, 150 k-points, spin-polarised, 9 steps): 3.5 min on 16 vCPUs (AMD EPYC)"}, {"method": "PBEsol", "program": "our DFT code", "values": {"formation energy": -1.617}, "volume_above_measured_percent": -4.3, "magnetic_order": "ferrimagnetic", "vCPU_hours": 1.3, "longest_run": "Our DFT code, PBEsol relaxation (28 atoms, 150 k-points, spin-polarised, 13 steps): 93 s on 16 vCPUs (Intel Xeon)"}, {"method": "revPBE", "program": "our DFT code", "values": {"formation energy": -1.479}, "volume_above_measured_percent": 3.3, "magnetic_order": "ferrimagnetic, undecided", "vCPU_hours": 1.2, "longest_run": "Our DFT code, revPBE relaxation (28 atoms, 64 k-points, spin-polarised, 10 steps): 72 s on 16 vCPUs (AMD EPYC)"}, {"method": "RPBE", "program": "our DFT code", "values": {"formation energy": -1.478}, "volume_above_measured_percent": 4.2, "magnetic_order": "ferrimagnetic", "vCPU_hours": 1.1, "longest_run": "Our DFT code, RPBE single point (28 atoms, 64 k-points, spin-polarised, light settings): 42 s on 4 vCPUs (Intel Xeon)"}], "GGAs with dispersion forces": [{"method": "BEEF-vdW", "program": "VASP 6.6.1", "values": {"formation energy": -1.647}, "volume_above_measured_percent": 3.2, "magnetic_order": "ferrimagnetic, undecided"}, {"method": "optB86b-vdW", "program": "VASP 6.6.1", "values": {"formation energy": -1.74}, "volume_above_measured_percent": -1.9, "magnetic_order": "ferrimagnetic, undecided"}, {"method": "optB88-vdW", "program": "VASP 6.6.1", "values": {"formation energy": -1.841}, "volume_above_measured_percent": 0.1, "magnetic_order": "ferrimagnetic, undecided"}, {"method": "PBE+D3", "program": "our DFT code", "caution": "Some of these results are doubtful; see the notes after them.", "values": {"formation energy": -1.605}, "volume_above_measured_percent": -0.4, "magnetic_order": "ferrimagnetic, undecided", "vCPU_hours": 3.8, "longest_run": "Our DFT code, PBE+D3 relaxation (14 atoms, 7×7×7 k-mesh, spin-polarised, 9 steps): 2.7 min on 16 vCPUs (AMD EPYC)"}, {"method": "rev-vdW-DF2", "program": "VASP 6.6.1", "values": {"formation energy": -1.729}, "volume_above_measured_percent": -1.6, "magnetic_order": "ferrimagnetic, undecided"}, {"method": "revPBE+D3", "program": "our DFT code", "caution": "Some of these results are doubtful; see the notes after them.", "values": {"formation energy": -1.51}, "volume_above_measured_percent": 0.0, "magnetic_order": "ferrimagnetic, undecided", "vCPU_hours": 1.1, "longest_run": "Our DFT code, revPBE+D3 relaxation (14 atoms, 320 k-points, spin-polarised, 8 steps): 57 s on 16 vCPUs (Intel Xeon)"}, {"method": "rVV10", "program": "VASP 6.6.1", "values": {"formation energy": -1.782}, "volume_above_measured_percent": 1.8, "magnetic_order": "ferrimagnetic"}, {"method": "vdW-DF-cx", "program": "VASP 6.6.1", "values": {"formation energy": -1.673}, "volume_above_measured_percent": -3.1, "magnetic_order": "ferrimagnetic, undecided"}, {"method": "vdW-DF2", "program": "VASP 6.6.1", "values": {"formation energy": -1.942}, "volume_above_measured_percent": 7.1, "magnetic_order": "ferrimagnetic, undecided"}, {"method": "vdW-DF3-opt2", "program": "VASP 6.6.1", "values": {"formation energy": -1.757}, "volume_above_measured_percent": -2.1, "magnetic_order": "ferrimagnetic, undecided"}], "meta-GGAs": [{"method": "LAK", "program": "VASP 6.6.1", "values": {"formation energy": -2.21}, "volume_above_measured_percent": 3.5, "magnetic_order": "ferrimagnetic"}, {"method": "MS2", "program": "VASP 6.6.1", "values": {"formation energy": -1.97}, "volume_above_measured_percent": -0.9, "magnetic_order": "ferrimagnetic, undecided", "notes_on_the_results": {"notes": ["Its relaxed structure has space group Imma."]}}, {"method": "r²SCAN", "program": "our DFT code", "values": {"formation energy": -2.044, "cohesive energy": 5.33}, "volume_above_measured_percent": -0.8, "magnetic_order": "antiferromagnetic, undecided", "vCPU_hours": 5.2, "longest_run": "Our DFT code, r²SCAN relaxation (28 atoms, 36 k-points, spin-polarised, 15 steps): 2.2 min on 16 vCPUs (Intel Xeon)"}, {"method": "r²SCAN", "program": "VASP 6.6.1", "values": {"formation energy": -2.059, "cohesive energy": 5.32}, "volume_above_measured_percent": -0.6, "magnetic_order": "antiferromagnetic, undecided", "notes_on_the_results": {"notes": ["Its relaxed structure has space group I4_1md."]}}, {"method": "r²SCAN+D3", "program": "our DFT code", "caution": "Some of these results are doubtful; see the notes after them.", "values": {"formation energy": -2.057}, "volume_above_measured_percent": -0.4, "magnetic_order": "antiferromagnetic, undecided", "vCPU_hours": 7.1, "longest_run": "Our DFT code, r²SCAN+D3 relaxation (28 atoms, 36 k-points, spin-polarised, 18 steps): 4.9 min on 16 vCPUs (Intel Xeon)"}, {"method": "r²SCAN+D4", "program": "our DFT code", "values": {"formation energy": -2.102}, "volume_above_measured_percent": -0.9, "magnetic_order": "antiferromagnetic, undecided", "vCPU_hours": 5.5, "longest_run": "Our DFT code, r²SCAN+D4 relaxation (28 atoms, 64 k-points, spin-polarised, 11 steps): 2.8 min on 16 vCPUs (AMD EPYC)"}, {"method": "r²SCAN+rVV10", "program": "our DFT code", "values": {"formation energy": -2.085, "cohesive energy": 5.48}, "volume_above_measured_percent": -1.8, "magnetic_order": "antiferromagnetic, undecided", "vCPU_hours": 5.1, "longest_run": "Our DFT code, r²SCAN+rVV10 relaxation (28 atoms, 36 k-points, spin-polarised, 7 steps): 3.0 min on 16 vCPUs (AMD EPYC)"}], "functionals with a Hubbard U": [{"method": "PBE+U", "program": "our DFT code", "is_fitted_to_such_measurements": true, "notes": ["The reference energies of O₂, F₂, Cl₂ and each metal with a U, and most values of U, were fitted to measured formation enthalpies, which may have included this crystal's."], "values": {"formation energy": -2.017}, "volume_above_measured_percent": 4.7, "magnetic_order": "antiferromagnetic, undecided", "vCPU_hours": 3.0, "longest_run": "Our DFT code, PBE+U search for the lowest filling of the orbitals (14 atoms, 16 k-points, spin-polarised, light settings): 3.6 min on 4 vCPUs (Intel Xeon)"}, {"method": "r²SCAN+U", "program": "our DFT code", "is_fitted_to_such_measurements": true, "notes": ["The reference energies of O₂, F₂, Cl₂ and each metal with a U, and most values of U, were fitted to measured formation enthalpies, which may have included this crystal's."], "values": {"formation energy": -2.027}, "volume_above_measured_percent": 0.7, "magnetic_order": "antiferromagnetic, undecided", "vCPU_hours": 3.6, "longest_run": "Our DFT code, r²SCAN+U search for the lowest filling of the orbitals (14 atoms, 16 k-points, spin-polarised, light settings): 5.0 min on 4 vCPUs (Intel Xeon)"}], "hybrid functionals": [{"method": "B3LYP", "program": "our DFT code", "values": {"formation energy": -2.195}, "volume_above_measured_percent": 2.8, "magnetic_order": "antiferromagnetic, undecided", "vCPU_hours": 16, "longest_run": "Our DFT code, B3LYP single point (28 atoms, 32 k-points, spin-polarised): 9.0 min on 16 vCPUs (AMD EPYC)"}, {"method": "HSE06", "program": "our DFT code", "values": {"formation energy": -2.101}, "volume_above_measured_percent": 0.1, "magnetic_order": "antiferromagnetic, undecided", "vCPU_hours": 21, "longest_run": "Our DFT code, HSE06 single point (28 atoms, 32 k-points, spin-polarised): 14 min on 16 vCPUs (Intel Xeon)", "notes_on_the_results": {"notes": ["Its formation energy is from fcc Ni (space group Fm-3m, antiferromagnetic in the lowest state that our search found in HSE06, unlike the real metal), antiferromagnetic bcc Cr (space group Im-3m) and O₂ molecules."]}}, {"method": "HSE06+D3", "program": "our DFT code", "caution": "Some of these results are doubtful; see the notes after them.", "values": {"formation energy": -2.116}, "volume_above_measured_percent": -0.5, "magnetic_order": "antiferromagnetic, undecided", "vCPU_hours": 27, "longest_run": "Our DFT code, HSE06+D3 single point (28 atoms, 32 k-points, spin-polarised): 22 min on 16 vCPUs (Intel Xeon)"}, {"method": "HSEsol", "program": "our DFT code", "values": {"formation energy": -2.145}, "volume_above_measured_percent": -3.0, "magnetic_order": "antiferromagnetic, undecided", "vCPU_hours": 45, "longest_run": "Our DFT code, HSEsol relaxation (28 atoms, 32 k-points, spin-polarised, 6 steps): 63 min on 16 vCPUs (Intel Xeon)"}, {"method": "PBE0", "program": "our DFT code", "values": {"formation energy": -2.112}, "volume_above_measured_percent": 0.1, "magnetic_order": "antiferromagnetic, undecided", "vCPU_hours": 20, "longest_run": "Our DFT code, PBE0 single point (28 atoms, 32 k-points, spin-polarised): 17 min on 16 vCPUs (AMD EPYC)", "notes_on_the_results": {"notes": ["Its formation energy is from fcc Ni (space group Fm-3m, antiferromagnetic in the lowest state that our search found in PBE0, unlike the real metal), antiferromagnetic bcc Cr (space group Im-3m) and O₂ molecules."]}}, {"method": "r²SCAN0", "program": "our DFT code", "values": {"formation energy": -2.386}, "volume_above_measured_percent": -0.7, "magnetic_order": "antiferromagnetic, undecided", "vCPU_hours": 22, "longest_run": "Our DFT code, r²SCAN0 single point (28 atoms, 32 k-points, spin-polarised): 13 min on 32 vCPUs (Intel Xeon)", "notes_on_the_results": {"notes": ["Its formation energy is from fcc Ni (space group Fm-3m, antiferromagnetic in the lowest state that our search found in r²SCAN0, unlike the real metal), antiferromagnetic bcc Cr (space group Im-3m) and O₂ molecules."]}}, {"method": "r²SCANh", "program": "our DFT code", "values": {"formation energy": -2.198}, "volume_above_measured_percent": -0.7, "magnetic_order": "antiferromagnetic, undecided", "vCPU_hours": 18, "longest_run": "Our DFT code, r²SCANh relaxation (28 atoms, 32 k-points, spin-polarised, 6 steps): 12 min on 16 vCPUs (Intel Xeon)"}]}, "without_a_value": [{"methods": ["AM05 in VASP"], "why": "It ran, and gave no value of this that we count. Its report says: Elemental O couldn't be calculated in AM05, so there is no formation energy."}, {"methods": ["SCAN in VASP"], "why": "Our set-up doesn't run it."}, {"methods": ["revTPSS in VASP"], "why": "It gave no result. It was stopped before it finished."}, {"methods": ["OFR2 in VASP"], "why": "Our set-up doesn't run it."}], "notes_on_the_results": {"notes_on_several_methods": [{"methods": ["PBE+D3", "revPBE+D3", "r²SCAN+D3", "HSE06+D3"], "note": "D3's coefficients change steeply with this crystal's size, which may have given it a false cell, energy, modulus or magnetic order."}, {"methods": ["r²SCAN in our DFT code", "r²SCAN+D3", "r²SCAN+D4", "r²SCAN+rVV10", "PBE+U", "r²SCAN+U", "HSEsol", "r²SCANh"], "note": "Its relaxed structure has space group Imma, to within 0.1 Å."}]}}